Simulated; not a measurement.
{"formula": "Sc2Zr3In3", "space_group": "Pmmm", "property": "electric field gradients and quadrupole couplings", "method": {"name": "r²SCAN", "program": "dft", "known_error": "In our tests on 74 crystals, none a known magnet or with a U, 83 quadrupole couplings lay typically 10% from the measured ones, but small ones can be far off, and in four salts with nearly degenerate d orbitals Fe's Mössbauer splittings were mostly 1.6 to 3 times too large."}, "notes": ["The gradients are for atoms at rest. Vzz is the tensor's principal value of largest size. A coupling is the size of eQVzz/h, for the isotope's tabulated quadrupole moment Q (Stone, IAEA, INDC(NDS)-0833, 2021). A site's number counts its element's sites in the structure's order.", "Spin–orbit coupling is left out, which can move the gradients at and beside In. In our tests it moved some heavy elements' by next to nothing, and Bi's in Bi₂Se₃ by over half.", "The gradients are those of the magnetic state, whose order, uneven filling of the orbitals or slight distortion can give a site a gradient or an asymmetry that the structure's symmetry forbids. Where it makes a site's atoms differ, the largest is given. An NQR line leaves out the hyperfine field of that order, which would split it."], "caution": "Some of these results are doubtful; see the notes after them.", "structure": {"cell": {"a": 4.514, "b": 4.559, "c": 8.701}, "sites": [["Sc", "2q", 0, 0, 0.2526], ["Zr", "1e", 0, 0.5, 0], ["Zr", "2t", 0.5, 0.5, 0.2551], ["In", "1b", 0.5, 0, 0], ["In", "1d", 0.5, 0, 0.5], ["In", "1g", 0, 0.5, 0.5]], "relaxed_in": "r²SCAN", "starting_structure": "a calculated one from the Alexandria database"}, "values": {"sites": {"Sc": {"Vzz_1e21_V_per_m2": 1.79, "asymmetry": 0.82, "isotope": "45Sc", "quadrupole_coupling_size_MHz": 9.52, "highest_NQR_line_MHz": 1.89}, "Zr1": {"Vzz_1e21_V_per_m2": 1.63, "asymmetry": 0.32, "isotope": "91Zr", "quadrupole_coupling_size_MHz": 6.92, "highest_NQR_line_MHz": 2.04}, "Zr2": {"Vzz_1e21_V_per_m2": -2.91, "asymmetry": 0.42, "isotope": "91Zr", "quadrupole_coupling_size_MHz": 12.4, "highest_NQR_line_MHz": 3.6}, "In1": {"Vzz_1e21_V_per_m2": -3.78, "asymmetry": 0.83, "Vzz_axis": "along b", "isotope": "115In", "quadrupole_coupling_size_MHz": 70.6, "highest_NQR_line_MHz": 11.1}, "In2": {"Vzz_1e21_V_per_m2": -13.1, "asymmetry": 0.41, "Vzz_axis": "along c", "isotope": "115In", "quadrupole_coupling_size_MHz": 245, "highest_NQR_line_MHz": 40.3}, "In3": {"Vzz_1e21_V_per_m2": -7.5, "asymmetry": 0.58, "Vzz_axis": "along c", "isotope": "115In", "quadrupole_coupling_size_MHz": 140, "highest_NQR_line_MHz": 22.7}}}, "ground_state": {"method": "r²SCAN", "program": "dft", "energy_above_hull_meV_per_atom": 55, "magnetic_order": "antiferromagnetic"}, "notes_on_the_results": {"notes": ["By Löwdin's projections, In1's p orbital along the axis of Vzz holds 0.94 electrons, and the two across it 0.91 each on average; In2's p orbital along the axis of Vzz holds 0.98 electrons, and the two across it 0.75 each on average; In3's p orbital along the axis of Vzz holds 0.95 electrons, and the two across it 0.76 each on average. These counts move charge from anions to cations, so they compare only between sites with like neighbours, and to about 0.03 electron. In our tests such counts followed large changes of a gradient, but not always those of about 10%.", "At Sc, Zr1 and Zr2, a coarser mesh of k-points may change the gradient by up to a quarter, or by 0.04 × 10²¹ V/m² where it is small.", "Where the asymmetry is near 1, Vzz's sign and axis say little.", "The remaining notes are on the crystal's structure and ground state.", "DFT often gives a metal weak moments that the real one lacks, so this one's may not be real."]}, "run_times": {"this_property": ["r²SCAN single point with electric field gradients, 2 runs (16 atoms, spin-polarised): 37 s (270 k-points) and 66 s (500 k-points) on 16 vCPUs (AMD EPYC).", "r²SCAN single point (16 atoms, 270 k-points, spin-polarised): 76 s on 16 vCPUs (AMD EPYC).", "Together these used 48 vCPU-minutes."]}}